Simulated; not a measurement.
{"formula": "Ag2Cr2O7", "space_group": "P-1", "property": "orbital make-up of the electronic states", "method": {"name": "r²SCAN, with Löwdin's projections of the states", "program": "our DFT code", "known_error": "In our tests on 61 crystals, our DFT code and VASP agreed within 0.05 eV on a centre and 1 point on a share nine times in ten, but another choice of orbitals often changes a share by 10 to 60% of itself, and typically moves a centre by 0.1 eV, or by 0.3 for an early metal's d and 0.7 for a metal's p."}, "notes": ["Our DFT code projects the states on free atoms' orbitals, made orthogonal by Löwdin's method, and our own script averages over energy, so counts and shares are approximate.", "A shell's centre is the mean energy of the middle 80% of its filled states, over all its element's atoms, and its marks are the means around their 10% and 90% points. Its count includes its share of the bonds, so a formally empty shell has one too.", "What a shell has below the lowest energy that is counted, as in the 2s bands of N, O and F, is left out, so its count can be short.", "Energies are from the valence-band top, and states are counted down to −12 eV. A shell may have gaps between its marks, so its centre is a mean and needn't be a level. Weight in a distant band can pull a mark far out, and the centre too.", "The shares of the highest filled and the lowest empty state are means over any states that are degenerate with them. Those within 0.3 eV can differ, since a flatter band nearby can outweigh that state.", "The rest of the states lies in shells that aren't named, such as most elements' outer s, or in no orbital, as between the atoms. Most metals' empty p shells aren't projected on, so their neighbours' counts and shares take in part of that weight.", "The remaining notes are on the crystal's structure and ground state.", "The gap in r²SCAN is typically 20 to 30% too narrow, by our tests."], "values": {"filled_shells": {"Ag 4d": {"electrons_per_atom": 9.8, "centre_eV": -1.55, "lower_mark_eV": -3.7, "upper_mark_eV": -0.6}, "Cr 3d": {"electrons_per_atom": 3.9, "centre_eV": -4.69, "lower_mark_eV": -5.8, "upper_mark_eV": -1.8}, "O 2p": {"electrons_per_atom": 4.7, "centre_eV": -3.56, "lower_mark_eV": -5.5, "upper_mark_eV": -1.2}}, "shares_within_0.3_eV_of_the_valence_band_top_percent": {"Ag 4d": 54, "O 2p": 39, "Cr 3d": 5, "the rest": 2}, "shares_within_0.3_eV_of_the_conduction_band_bottom_percent": {"Cr 3d": 55, "O 2p": 33, "Ag 4d": 2, "the rest": 9}, "shares_of_the_highest_filled_state_percent": {"Ag 4d": 53, "O 2p": 43, "Cr 3d": 3, "the rest": 2}, "shares_of_the_lowest_empty_state_percent": {"Cr 3d": 56, "O 2p": 29, "Ag 4d": 2, "the rest": 14}}, "structure": {"cell": {"a": 6.529, "b": 6.843, "c": 7.091, "alpha": 91.83, "beta": 112.16, "gamma": 94.39}, "sites": [["Ag", "2i", 0.2327, 0.1306, 0.4544], ["Ag", "2i", 0.2549, 0.6505, 0.181], ["Cr", "2i", 0.2555, 0.1594, 0.9809], ["Cr", "2i", 0.3, 0.6559, 0.6852], ["O", "2i", 0.0463, 0.6394, 0.6637], ["O", "2i", 0.1278, 0.3508, -0.0031], ["O", "2i", 0.1666, 0.0674, 0.7485], ["O", "2i", 0.231, 0.0016, 0.1398], ["O", "2i", 0.343, 0.7955, 0.5174], ["O", "2i", 0.3882, 0.4424, 0.6659], ["O", "2i", 0.4609, 0.7566, 0.9358]], "relaxed_in": "r²SCAN", "starting_structure": "a measured one from the Crystallography Open Database"}, "ground_state": {"method": "r²SCAN", "program": "our DFT code", "energy_above_hull_meV_per_atom": 0, "magnetic_order": "none"}, "run_times": {"this_property": ["Our DFT code, r²SCAN single point with density of states (22 atoms, 4×4×4 k-mesh, 648-point k-mesh for the density of states): 64 s on 16 vCPUs (AMD EPYC)."]}}